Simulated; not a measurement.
{"formula": "Sr2YReO6", "space_group": "P2_1/c", "property": "orbital make-up of the electronic states", "method": {"name": "r²SCAN, with Löwdin's projections of the states", "program": "our DFT code", "known_error": "In our tests on 61 crystals, our DFT code and VASP agreed within 0.05 eV on a centre and 1 point on a share nine times in ten, but another choice of orbitals often changes a share by 10 to 60% of itself, and typically moves a centre by 0.1 eV, or by 0.3 for an early metal's d and 0.7 for a metal's p."}, "notes": ["Our DFT code projects the states on free atoms' orbitals, made orthogonal by Löwdin's method, and our own script averages over energy, so counts and shares are approximate.", "A shell's centre is the mean energy of the middle 80% of its filled states, over all its element's atoms, and its marks are the means around their 10% and 90% points. Its count includes its share of the bonds, so a formally empty shell has one too.", "What a shell has below the lowest energy that is counted, as in the 2s bands of N, O and F, is left out, so its count can be short.", "Energies are from the valence-band top, and states are counted down to −12 eV. A shell may have gaps between its marks, so its centre is a mean and needn't be a level. Weight in a distant band can pull a mark far out, and the centre too.", "The shares of the highest filled and the lowest empty state are means over any states that are degenerate with them. Those within 0.3 eV can differ, since a flatter band nearby can outweigh that state.", "The rest of the states lies in shells that aren't named, such as most elements' outer s, or in no orbital, as between the atoms. Most metals' empty p shells aren't projected on, so their neighbours' counts and shares take in part of that weight.", "The empty d shell of Sr is projected on for the shares, and not for the counts.", "The d shells of Sr and Y are wide enough to take in part of the neighbours' states, so their weight in the filled states can be too high.", "These states are calculated without spin–orbit coupling, which would split Re 5d.", "The remaining notes are on the crystal's structure and ground state.", "The magnetic orders were compared without spin–orbit coupling, which is strong on Re, and can change which is lowest.", "r²SCAN can choose the wrong magnetic order, or give one to a crystal that really has none."], "caution": "The crystal's structure or ground state is in some doubt; see the notes after the results.", "values": {"filled_shells": {"Y 4d": {"electrons_per_atom": 1.3, "centre_eV": -4.75, "lower_mark_eV": -6.8, "upper_mark_eV": -2.2}, "Re 5d": {"electrons_per_atom": 4.3, "centre_eV": -4.88, "lower_mark_eV": -6.9, "upper_mark_eV": -0.1}, "O 2p": {"electrons_per_atom": 5.0, "centre_eV": -4.31, "lower_mark_eV": -6.5, "upper_mark_eV": -2.9}}, "shares_within_0.3_eV_of_the_valence_band_top_percent": {"Re 5d": 58, "O 2p": 32, "Y 4d": 4, "Sr 4d": 3, "the rest": 3}, "shares_within_0.3_eV_of_the_conduction_band_bottom_percent": {"Re 5d": 61, "O 2p": 29, "Y 4d": 4, "Sr 4d": 4, "the rest": 3}, "shares_of_the_highest_filled_state_percent": {"Re 5d": 57, "O 2p": 36, "Sr 4d": 4, "the rest": 3}, "shares_of_the_lowest_empty_state_percent": {"Re 5d": 62, "O 2p": 21, "Y 4d": 12, "Sr 4d": 3, "the rest": 2}}, "structure": {"cell": {"a": 5.817, "b": 5.843, "c": 10, "beta": 125.44}, "sites": [["Sr", "4e", 0.2603, 0.0323, 0.75], ["Y", "2a", 0, 0, 0], ["Re", "2d", 0.5, 0, 0.5], ["O", "4e", 0.1923, 0.0162, 0.2682], ["O", "4e", 0.2719, 0.7074, 0.0416], ["O", "4e", 0.3418, 0.2361, 0.041]], "relaxed_in": "r²SCAN", "starting_structure": "a calculated one from the Alexandria database"}, "ground_state": {"method": "r²SCAN", "program": "our DFT code", "energy_above_hull_meV_per_atom": 19, "magnetic_order": "antiferromagnetic"}, "notes_on_the_results": {"notes": ["The remaining notes are on the crystal's structure and ground state.", "The ground state's band edges weren't searched for again with spin–orbit coupling, so its gap with that may be too wide.", "Without a U, the gap in r²SCAN of a compound with moments on an open d shell can be several times too narrow."]}, "run_times": {"this_property": ["Our DFT code, r²SCAN single point with density of states, 2 runs (40 atoms, 4×4×4 k-mesh, 7×7×7 k-mesh for the density of states, spin-polarised): 6.1 to 7.0 min each on 16 vCPUs (Intel Xeon).", "Of these, the runs added for the analysis of the shells (methods run: r²SCAN) used 98 vCPU-minutes.", "Of these, the runs added for the analysis of the band edges (methods run: r²SCAN) used 1.9 vCPU-hours.", "A calculation may also rest on runs that weren't added for it."]}}